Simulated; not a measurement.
{"formula": "GaS", "space_group": "P-6m2", "property": "point defect", "of": {"defect": "P on S's site", "site": ["S", "2i", "2/3", "1/3", 0.1475]}, "method": {"name": "HSE06 supercell at one k-point, with the atoms held where r²SCAN+rVV10 left them after a search in PBEsol, and corrected for its size", "program": "VASP 6.6.1, with our DFT code for the band gap and the permittivities, and pydefect 0.10.1 for the correction"}, "notes": ["Only the nearest neighbours are listed, so longer bonds may be left out.", "The remaining notes are on the crystal's structure and ground state.", "The gap in r²SCAN+rVV10 is typically 20 to 30% too narrow, by our tests."], "caution": "Some of these results are doubtful; see the notes after them.", "structure": {"cell": {"a": 3.58, "c": 15.522}, "sites": [["Ga", "2g", 0, 0, 0.0785], ["Ga", "2h", "1/3", "2/3", 0.4215], ["S", "2g", 0, 0, 0.3525], ["S", "2i", "2/3", "1/3", 0.1475]], "relaxed_in": "r²SCAN+rVV10", "starting_structure": "a calculated one from the Alexandria database"}, "values": {"host_band_gap_eV": 2.4, "stable_charges": [0, -1], "transition_levels": [{"charges": "0/-1", "above_valence_band_eV": 0.54, "below_conduction_band_eV": 1.86}]}, "ground_state": {"method": "r²SCAN+rVV10", "program": "our DFT code", "energy_above_hull_meV_per_atom": 0, "magnetic_order": "none"}, "notes_on_the_results": {"notes": ["Charges from +1 to −1 were calculated, in a supercell of 56 atoms whose images lie 9.5 Å apart. There, at one mean-value k-point, away from Γ, VASP relaxed ten defect structures with PBEsol, and then, with r²SCAN+rVV10, the best at each charge that the defect held. A relaxation stops, often at its first step in the second functional, once it is predicted to gain under 4 meV more in the first or 8 meV in the second, and that gain is counted. One that runs out of steps may have up to 50 meV left. The size correction (after Kumagai and Oba) uses a static permittivity of 5.4 to 9.5 by axis. Of two sites it is on the one that is lowest at a charge of −1, by 0.04 eV in PBEsol. Its other charges were started only there, and on another site its levels may differ.", "VASP then ran HSE06 on three of the defect's structures and on the perfect cell, with the atoms held. Those are the states that were stable in r²SCAN or might become so, and the hybrid hasn't tested any other charge. The valence-band top is the perfect cell's highest level, moved by r²SCAN's step from its k-point to the true top, and the gap of 2.4 eV is HSE06's by our DFT code.", "As the Fermi level rises through the gap, the defect's charge goes from 0 to −1. (0/−1) lies 0.54 eV above the valence-band top and 1.86 eV below the conduction-band bottom. No positive state was found to be stable in the gap (though the crossing (+1/0) lies only 0.26 eV inside the valence band).", "Counting from the valence-band top, the study from r²SCAN+rVV10's energies, in the same gap, has (0/−1) at 0.53 eV.", "At a charge of −1, it has 3 Ga at 2.31 Å, where S had 3 Ga at 2.33 Å. At a charge of 0, with one unpaired electron and 46% of the atoms' spin on one P, it has 3 Ga at 2.30 Å, where S had 3 Ga at 2.33 Å."], "on_the_method": {"known_error": "Only two deep acceptors' levels were checked, which were 0.06 and 0.13 eV deeper than measured."}}, "run_times": {"this_property": ["Our DFT code, r²SCAN single point, 2 runs (8 atoms): 7 s (98 k-points) and 10 s (363 k-points) on 4 vCPUs (AMD EPYC).", "Our DFT code, r²SCAN single point with band energies, 2 runs (8 atoms, 98 k-points): 8 s (bands at 12 k-points) and 11 s (bands at 53 k-points) on 4 vCPUs (AMD EPYC).", "Our DFT code, HSE06 single point with band energies (8 atoms, 98 k-points, bands at 3 k-points): 39 s on 16 vCPUs (AMD EPYC).", "Our DFT code, r²SCAN single point with band energies (8 atoms, 128 k-points, bands at 4 k-points): 9 s on 4 vCPUs (Intel Xeon).", "Our DFT code, r²SCAN DFPT Γ-point phonons, permittivity and Born charges with their ground state (8 atoms, 128 k-points, further k-points of its own for the field's response): 27 s on 16 vCPUs (AMD EPYC).", "pydefect, finite-size charge corrections, 11 runs: 2 to 3 s each on 4 vCPUs, summing to 23 s.", "Its runs, timed or not, include those on the perfect crystal, and the semilocal search for the defect's structures."]}}